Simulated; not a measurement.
{"formula": "Gd2Pd2Pb", "space_group": "P4/mbm", "property": "altermagnetism and spin splitting", "method": {"name": "r²SCAN", "program": "dft", "known_error": "Its classing of a given order agreed with a second analysis for all 137 antiferromagnets in our tests, so it is as sure as the calculated order and structure."}, "notes": ["These values belong to the calculated collinear order, which may well not be the real one, and another order would have others.", "The values leave out spin–orbit coupling.", "The remaining notes are on the crystal's structure and ground state.", "r²SCAN can choose the wrong magnetic order in a metal."], "caution": "The crystal's structure or ground state is in some doubt; see the notes after the results.", "values": {"is_altermagnet": false, "largest_spin_moment_within_a_sphere_μB": 7.07, "best_other_order_less_best_altermagnet_meV_per_magnetic_atom": -9.0}, "structure": {"cell": {"a": 7.824, "c": 3.74}, "sites": [["Gd", "4g", 0.1743, 0.6743, 0], ["Pd", "4h", 0.3749, 0.8749, 0.5], ["Pb", "2b", 0, 0, 0.5]], "relaxed_in": "r²SCAN", "starting_structure": "a measured one from the Crystallography Open Database"}, "ground_state": {"method": "r²SCAN", "program": "dft", "energy_above_hull_meV_per_atom": 0, "magnetic_order": "antiferromagnetic", "kind_of_order_is_decided_in_this_method": false}, "notes_on_the_results": {"notes": ["In the calculated order, spins are opposed in all of the Gd–Gd pairs at 3.74 Å and in all at 3.86 Å. The real crystal's pattern can be another.", "It isn't an altermagnet, since a translation takes one spin's atoms to the other's, which makes the two spins' bands the same at every k-point. Of the orders that were searched, the best altermagnet lies 9 meV per Gd higher. That compares the best order of each sort on the structure and k-points of the search's rougher runs, and so leaves out what each gains by relaxing.", "The remaining notes are on the crystal's structure and ground state.", "The magnetic order is undecided, since the lowest states are too close to rank with confidence."]}}